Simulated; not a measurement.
{"property": "adsorption energy beyond DFT", "adsorbate": "HfCl4", "adsorbate_name": "hafnium tetrachloride", "adsorbate_formula": "Cl4Hf", "surface": "α-cristobalite SiO₂(101) with 4.9 single silanols per nm²", "series": ["Adsorption of compounds of Hf on α-cristobalite SiO₂(101) with 4.9 single silanols per nm², changing the ligands", "Adsorption of the compounds MCl4 on α-cristobalite SiO₂(101) with 4.9 single silanols per nm², changing the central atom M", "Adsorption of HfCl4 on hydroxylated crystalline oxides, changing the oxide", "Adsorption of HfCl4 on hydroxylated SiO₂, changing its form and face", "Adsorption of HfCl4 on the metals, nitrides and oxides that meet in selective deposition, changing the surface", "Adsorption of HfCl4 on α-cristobalite SiO₂(101), changing how the surface is ended"], "definition": "The energy of the slab with one adsorbate, less those of the relaxed clean slab and the free adsorbate, so that a negative one means binding. It has no zero-point, thermal or spin–orbit term.", "slab": "The slab was cut from the bulk crystal, with two sheets of tetrahedra. Its lowest layers are held at the bulk's places, and their cut bonds are capped with H. Its top was annealed with the learned potential PET-MAD-S 1.6, and r²SCAN+rVV10 then chose among several forms. Its cell has 64 O, 32 Si and 16 H, and one adsorbate on one side, which is 0.61 per nm².", "structures": "A value beyond DFT is from single points on r²SCAN+rVV10's lattice and structures, and not at its own minimum. The structure with the adsorbate is the lowest found in which it stays whole, from poses that learned potentials proposed. Its Hf is bonded to 2 O of the surface. It accepts 2 hydrogen bonds.", "methods": {"RPA": "Exact exchange and the RPA's correlation on PBEsol's orbitals, with PAW, cutoffs of 570 eV for the orbitals and 200 eV for the response, and the DFT code's own corrections for that cutoff and for the mesh. It takes the whole slab, without spin, in a cell 22 Å high, with the Γ point, and the free adsorbate in a box. rSE adds renormalised single excitations.", "CCSD(T)-corrected": "The slab's value in RPA+rSE, plus CCSD(T)'s less RPA+rSE's on the slab's atoms that lie round the adsorbate, which are cut alike from the clean slab. With H on their 13 cut bonds they make a cluster of 3 separate pieces, H8O7Si3, H4O2Si and H4Si. CCSD(T) is MP2, extrapolated from triple- and quadruple-zeta sets with half of the counterpoise correction, plus its difference from MP2 in the smaller set, with frozen cores, frozen natural orbitals and a tolerance of 1 meV. The sets are correlation-consistent, with diffuse functions on Cl and O, and core–valence ones on Hf, with a pseudopotential past Ni. The cluster's RPA is extrapolated like its MP2, and its functionals take the larger set.", "the functionals": "Plane-wave PAW DFT, with a dipole correction and Gaussian smearing of 0.01 eV, extrapolated to none. r²SCAN+rVV10 relaxed the slabs at a cutoff of 570 eV with the Γ point. rev-vdW-DF2, RPBE-D3, HSE06-D3 and ωB97M-V are self-consistent single points on those structures, at 510 eV (570 for ωB97M-V). D3 is the dftd3 library's, with zero damping for RPBE and Becke–Johnson damping for HSE06. The free adsorbate is in a box, at Γ. The DFT code's cutoffs are the middle of a smooth edge, and its single points have its search for lower electronic states. The slab's runs have no spin, and that with the adsorbate was tested for a magnetic state."}, "known_errors": {"beyond DFT": "This sort of face and adsorbate is unchecked against measurements. Against 14 measured energies of small molecules on hydroxylated silica, CCSD(T)-corrected erred by 0.43 eV (79%) on average, nearly all by binding too strongly, which missed our marks; r²SCAN+rVV10 erred by 0.51 eV (95%) in the same cases. All but one set a powder against the best site of one patch of glass, which is a hollow or a strained Si. In tests of convergence alone, a finer mesh or a higher response cutoff moved the RPA by 0.01 eV (1%) on average. A larger cluster moved the corrected value by 0.01 eV (1%). It also keeps the difference between RPA+rSE in plane waves and in Gaussians, which was 0.02 eV (2%) on average and 0.09 eV at most.", "the functionals": "Against 14 measured energies of small molecules on hydroxylated silica, r²SCAN+rVV10 failed our check. It missed them by 0.51 eV on average (95% of their mean), mostly binding too strongly, and changes between like cases by 0.30 eV (326%). The other methods' errors in the energies were 83% in rev-vdW-DF2, 78% in RPBE-D3, 101% in HSE06-D3 and 93% in ωB97M-V. All but one of those cases set a powder against the best site of a small patch of glass, which has deep hollows and strained Si. They leave out additions across a Si–O bond, by a rule made after the first results. On quartz, the one crystal, r²SCAN+rVV10's error was 5%. None of those adsorbates had Cl or Hf. In 76 adsorptions of molecules on silicon and, less often, its oxide and nitride, mostly weak ones, the mean differences from our values corrected to CCSD(T) were 8% (0.05 eV) for r²SCAN+rVV10, 10% for rev-vdW-DF2, 12% for ωB97M-V, 15% for RPBE-D3 and 17% for HSE06-D3. In 70 random cases, two searches that were at least as thorough as this one differed by over 0.05 eV in five (by up to 1.2 eV, or about 50%), and in a sixth only one of them found a minimum with the molecule whole. So a lower structure is missed in a few per cent or more. In 25 cases, 1.3 to 2 times the area moved the energy by 0.02 eV on average (1%), and 0.19 at most. In 27 cases on nine crystalline faces, a slab half as thick again moved it by 0.01 eV on average (1%) and 0.08 at most, but on rutile TiO₂(110) the thickness moved it by up to 0.3 eV (12%)."}, "adsorption_energy_eV": {"CCSD(T)-corrected": -1.09, "RPA+rSE": -1.18, "RPA": -0.96, "r²SCAN+rVV10": -1.16, "rev-vdW-DF2": -0.86, "RPBE-D3": -0.65, "HSE06-D3": -1.22, "ωB97M-V": -1.26}, "agreement": "All the methods agree on the sign.", "by_how_much_each_binds_more_than_that_CCSD(T)_value_percent": {"RPA+rSE": 8, "RPA": -12, "r²SCAN+rVV10": 6, "rev-vdW-DF2": -21, "RPBE-D3": -40, "HSE06-D3": 12, "ωB97M-V": 16}, "parts_of_RPA+rSE_eV": {"without_correlation": 0.12, "RPA_correlation": -1.08, "single_excitations": -0.22}, "the_cluster": {"adsorption_energy_on_it_alone_eV": {"r²SCAN+rVV10": -1.27, "ωB97M-V": -1.3, "Hartree–Fock": -0.35, "MP2": -1.25, "RPA": -1.02, "RPA+rSE": -1.3, "CCSD(T)": -1.2}, "the_slab's_CCSD(T)_value_with_r²SCAN+rVV10_in_place_of_RPA+rSE_eV": -1.09, "whole_counterpoise_correction_of_extrapolated_MP2_eV": 0.032, "largest_T1_diagnostic": 0.014, "structure": {"about": "In Å, with z along the outward normal. The cluster's last 13 H are its caps.", "adsorbate": ["Hf 0.00 0.00 0.00", "Cl -0.63 -0.82 2.06", "Cl 1.40 1.87 0.43", "Cl 1.88 -1.41 -0.42", "Cl -1.86 1.49 -0.36"], "cluster": ["O -1.12 -2.27 -3.67", "Si 0.96 0.70 -3.55", "O 2.40 0.00 -3.44", "O 1.08 2.23 -3.08", "Si 0.20 3.59 -3.03", "O -2.70 -0.31 -3.00", "Si -1.35 -1.07 -2.65", "Si -5.04 2.05 -2.57", "Si 2.36 -4.35 -2.58", "O -0.07 -0.06 -2.49", "O -3.79 3.06 -2.55", "O 0.31 4.31 -1.58", "H 0.44 3.74 -0.81", "O -1.34 -1.54 -1.06", "O -5.16 1.30 -1.14", "H -2.09 -1.98 -0.66", "H -4.39 1.38 -0.57", "H -0.52 -2.99 -3.91", "H 0.39 0.50 -4.91", "H 3.29 0.23 -3.18", "H 0.73 4.55 -4.03", "H -1.18 3.19 -3.40", "H -3.41 -0.30 -3.65", "H -4.90 1.02 -3.63", "H -6.29 2.78 -2.90", "H 2.57 -5.37 -3.63", "H 1.18 -3.54 -2.95", "H 3.55 -3.45 -2.52", "H 2.02 -5.00 -1.29", "H -3.18 3.51 -3.14"]}}, "run_times": ["r²SCAN+rVV10 and ωB97M-V on capped clusters or the free adsorbate, in a quadruple-zeta basis, in the DFT code (35 atoms): 11 s on one H100.", "r²SCAN+rVV10 and ωB97M-V on capped clusters or the free adsorbate, in a quadruple-zeta basis, in the DFT code (5 atoms): 5 s on 16 vCPUs (AMD EPYC).", "MP2 on capped clusters or the adsorbate, in triple- and quadruple-zeta bases, in the DFT code (35 atoms): 89 s on one H200.", "MP2 on capped clusters or the adsorbate, in triple- and quadruple-zeta bases, in the DFT code (5 atoms): 8 s on 16 vCPUs (AMD EPYC).", "the RPA on PBEsol's orbitals, for capped clusters or the adsorbate, in triple- and quadruple-zeta bases, in the DFT code (35 atoms): 117 s on one H200.", "the RPA on PBEsol's orbitals, for capped clusters or the adsorbate, in triple- and quadruple-zeta bases, in the DFT code (5 atoms): 8 s on 16 vCPUs (AMD EPYC).", "CCSD(T) on capped clusters or the free adsorbate, in a triple-zeta basis, in the DFT code (35 atoms): 26 s on one H200.", "CCSD(T) on capped clusters or the free adsorbate, in a triple-zeta basis, in the DFT code (5 atoms): 14 s on 16 vCPUs (AMD EPYC).", "the RPA on PBEsol's orbitals, in the DFT code (117 atoms): 85 s on one H100.", "the RPA on PBEsol's orbitals, in the DFT code (112 atoms): 83 s on one H200.", "the RPA on PBEsol's orbitals, for the free adsorbate, in the DFT code (5 atoms): 23 s on one H100."]}